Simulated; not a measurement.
{"formula": "Zr8In", "space_group": "I4/mmm", "property": "optical response and colour of a metal", "method": {"name": "r²SCAN", "program": "dft", "known_error": "In our tests on 21 metals, its reflectance near 633 nm missed the measured one by 4 percentage points in the median, but by 19 to 28 in copper, TiN and AuAl₂, and in an earlier test by 38 in VN."}, "notes": ["The spectrum is that of independent particles, without local fields or spin–orbit coupling. The free electrons' damping isn't calculated, but taken as 0.1 eV. The transitions between bands are smeared by 0.1 eV, and their lifetimes, which would smooth peaks and dips, are left out.", "A reflectance is a flat surface's at normal incidence, and the colour is that of its mirror reflection in daylight. They and ε are means over polarisations. The film is free-standing and has that mean ε, and the sunlight is AM1.5G. The sphere is far smaller than the wavelength, and a value for a range is a mean over photon energy.", "The lowest plasmon is taken as the first energy at which ε₁ rises through zero with an ε₂ under 2, or under 5 if that zero is sharp. The strongest peak of energy loss can lie far higher. Over 8 eV ε₁ often grazes zero, so the plasmon can be many eV wide, and another zero could have counted. Its energy hasn't been tested against measurement."], "values": {"unscreened_plasma_energy_of_free_electrons_eV": 2.82, "least_unscreened_plasma_energy_over_polarisations_eV": 2.66, "polarisation_of_plasmon_and_onset": "none, as they are those of the mean ε", "lowest_plasmon_eV": 15.96, "interband_onset_eV": null, "reflectance_percent": {"450 nm": 53, "550 nm": 55, "633 nm": 59, "650 nm": 60}, "permittivity_at_633_nm": {"ε1": -5.2, "ε2": 20}, "interband_ε2": {"0.5 eV": 107, "0.75 eV": 73, "1 eV": 60, "1.25 eV": 36, "1.5 eV": 28, "2 eV": 20, "3 eV": 16, "5 eV": 7.1}, "plasmonic_quality_−ε1/ε2_at_633_nm": 0.26, "colour_CIELAB": {"L*": 80, "a*": 2, "b*": 2, "C*": 3}, "sunlight_absorbed_by_an_opaque_piece_percent": 37, "daylight_through_a_10_nm_film_percent": 24, "width_of_hyperbolic_range_eV": 0.0, "absorption_of_a_small_sphere_in_water_um2_per_um3": {"400 to 700 nm": 15, "700 to 1350 nm": 4.2}, "mean_interband_ε2_from_800_to_2500_nm": 58}, "structure": {"cell": {"a": 9.755, "c": 4.351}, "sites": [["Zr", "8h", 0.3339, 0.3339, 0], ["Zr", "8i", 0.3334, 0, 0], ["In", "2a", 0, 0, 0]], "relaxed_in": "r²SCAN", "starting_structure": "a calculated one from the Alexandria database"}, "ground_state": {"method": "r²SCAN", "program": "dft", "energy_above_hull_meV_per_atom": 37, "magnetic_order": "none"}, "notes_on_the_results": {"notes": ["The free electrons' plasma energy is 2.82 eV (2.9 across c and 2.7 along c). With the transitions between bands, the lowest plasmon lies at 15.96 eV, where the mean ε₁ rises through zero and ε₂, with the free electrons' part, is 0.40.", "The mean ε₂ of the transitions between bands is already over 1 at 0.3 eV, the lowest energy that is looked at, so no onset is given. A clear window, in which it stays under 1 just above the plasmon, is looked for only where the plasmon lies under 5 eV.", "At 633 nm, depending on the polarisation, it reflects 61% across c and 56% along c, a contrast of 5 points.", "The absorption of a small sphere of it in water has no strong, clear peak between 0.5 and 5 eV, but rises to 73 μm² per μm³ by 5 eV. The sphere's plasmon needs ε₁ near −3.5 and a small ε₂.", "From 0.3 eV, the lowest energy that is looked at, to 0.60 eV, ε₁ is negative for one polarisation and positive for another. But to count as hyperbolic it has to be larger in size than ε₂ in both, and no such range is 0.05 eV wide. Within that stretch it comes nearest at 0.41 eV, where ε is −25 + 137i across c and 20 + 125i along c."]}, "run_times": {"this_property": ["r²SCAN single point with independent-particle optics (9 atoms, 320 k-points, 80-point k-mesh for the optics, 155 bands, k·p interpolation between the k-points): 71 s on 4 vCPUs (AMD EPYC)."]}}